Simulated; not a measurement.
{"formula": "ScRhPd2", "space_group": "P4/mmm", "property": "orbital make-up of the electronic states", "method": {"name": "r²SCAN, with Löwdin's projections of the states", "program": "our DFT code", "known_error": "In our tests on 61 crystals, our DFT code and VASP agreed within 0.05 eV on a centre and 1 point on a share nine times in ten, but another choice of orbitals often changes a share by 10 to 60% of itself, and typically moves a centre by 0.1 eV, or by 0.3 for an early metal's d and 0.7 for a metal's p."}, "notes": ["Our DFT code projects the states on free atoms' orbitals, made orthogonal by Löwdin's method, and our own script averages over energy, so counts and shares are approximate.", "A shell's centre is the mean energy of the middle 80% of its filled states, over all its element's atoms, and its marks are the means around their 10% and 90% points. Its count includes its share of the bonds, so a formally empty shell has one too.", "Energies are from the Fermi level, and states are counted down to −12 eV, or −17 for Sc 3d. A shell may have gaps between its marks, so its centre is a mean and needn't be a level. Weight in a distant band can pull a mark far out, and the centre too.", "Densities of states are of both spins, and are converged to about 5%, except beside narrow peaks and in dips. Those at the Fermi level are averaged over about 0.1 eV, so beside a steep edge they take in its tail.", "The rest of the states lies in shells that aren't named, such as most elements' outer s, or in no orbital, as between the atoms. Most metals' empty p shells aren't projected on, so their neighbours' counts and shares take in part of that weight.", "The d shell of Sc is wide enough to take in part of the neighbours' states, so its weight in the filled states and at the Fermi level can be too high."], "structure": {"cell": {"a": 3.934, "c": 3.973}, "sites": [["Sc", "1a", 0, 0, 0], ["Rh", "1c", 0.5, 0.5, 0], ["Pd", "2e", 0, 0.5, 0.5]], "relaxed_in": "r²SCAN", "starting_structure": "a calculated one from the Alexandria database"}, "values": {"filled_shells": {"Sc 3d": {"electrons_per_atom": 1.7, "centre_eV": -2.53, "lower_mark_eV": -4.6, "upper_mark_eV": -0.5}, "Rh 4d": {"electrons_per_atom": 8.4, "centre_eV": -2.05, "lower_mark_eV": -4.3, "upper_mark_eV": -0.5}, "Pd 4d": {"electrons_per_atom": 9.3, "centre_eV": -3.06, "lower_mark_eV": -4.6, "upper_mark_eV": -1.1}}, "states_at_the_fermi_level_per_eV_per_atom": 1.03, "mean_states_per_eV_per_atom_in_ranges_from_the_fermi_level": {"−1.5 to 0 eV": 1.21, "−0.3 to 0 eV": 1.09, "0 to 0.3 eV": 0.81, "0 to 1.5 eV": 0.32}, "shares_at_the_fermi_level_percent": {"Pd 4d": 38, "Rh 4d": 37, "Sc 3d": 10, "the rest": 15}, "states_at_the_fermi_level_per_eV_per_atom_of_its_element": {"Sc 3d": 0.42, "Rh 4d": 1.52, "Pd 4d": 0.78}}, "ground_state": {"method": "r²SCAN", "program": "our DFT code", "energy_above_hull_meV_per_atom": 66, "magnetic_order": "none"}, "notes_on_the_results": {"notes": ["Within 1.5 eV of the Fermi level the density of states, per eV and atom and averaged over about 0.1 eV, is highest (1.79) at the lower end of that range. Within 1.5 eV of the Fermi level it is lowest (0.051) at +1.30 eV."]}, "run_times": {"this_property": ["Our DFT code, r²SCAN single point with density of states (4 atoms, 9×9×9 k-mesh, 17×17×17 k-mesh for the density of states): 23 s on 4 vCPUs (AMD EPYC)."]}}